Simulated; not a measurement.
{"formula": "NaBiMnSe3", "space_group": "P2_1/m", "property": "orbital make-up of the electronic states", "method": {"name": "r²SCAN+rVV10, with Löwdin's projections of the states", "program": "our DFT code", "known_error": "In our tests on 61 crystals, our DFT code and VASP agreed within 0.05 eV on a centre and 1 point on a share nine times in ten, but another choice of orbitals often changes a share by 10 to 60% of itself, and typically moves a centre by 0.1 eV, or by 0.3 for an early metal's d and 0.7 for a metal's p."}, "notes": ["Our DFT code projects the states on free atoms' orbitals, made orthogonal by Löwdin's method, and our own script averages over energy, so counts and shares are approximate.", "A shell's centre is the mean energy of the middle 80% of its filled states, over all its element's atoms, and its marks are the means around their 10% and 90% points. Its count includes its share of the bonds, so a formally empty shell has one too.", "Energies are from the valence-band top, and states are counted down to −12 eV, or −17 for Bi 6s, Bi 6p and Se 4p. A shell may have gaps between its marks, so its centre is a mean and needn't be a level. Weight in a distant band can pull a mark far out, and the centre too.", "The shares of the highest filled and the lowest empty state are means over any states that are degenerate with them. Those within 0.3 eV can differ, since a flatter band nearby can outweigh that state.", "The rest of the states lies in shells that aren't named, such as most elements' outer s, or in no orbital, as between the atoms. Most metals' empty p shells aren't projected on, so their neighbours' counts and shares take in part of that weight.", "These states are calculated without spin–orbit coupling, which would split Bi 6p and Se 4p.", "The remaining notes are on the crystal's structure and ground state.", "Without spin–orbit coupling, the gap in r²SCAN+rVV10 of a compound of Pb, Bi or Po can be far wider than the real one, as it is in PbTe and Bi₂Te₃.", "With spin–orbit coupling a gap in r²SCAN+rVV10 is usually too narrow, so it needn't be nearer the real one than the gap without.", "r²SCAN+rVV10 can choose the wrong magnetic order, or give one to a crystal that really has none."], "caution": "The crystal's structure or ground state is in some doubt; see the notes after the results.", "structure": {"cell": {"a": 8.597, "b": 4.137, "c": 9.303, "beta": 99.68}, "sites": [["Na", "2e", 0.173, 0.25, 0.2087], ["Bi", "2e", 0.6596, 0.25, 0.143], ["Mn", "2e", 0.0826, 0.25, 0.5942], ["Se", "2e", 0.1039, 0.25, 0.8667], ["Se", "2e", 0.5871, 0.25, 0.8427], ["Se", "2e", 0.7926, 0.25, 0.4966]], "relaxed_in": "r²SCAN+rVV10", "starting_structure": "a calculated one from the Alexandria database"}, "values": {"filled_shells": {"Bi 6s": {"electrons_per_atom": 2.0, "centre_eV": -10.23, "lower_mark_eV": -13.6, "upper_mark_eV": -3.6}, "Bi 6p": {"electrons_per_atom": 2.3, "centre_eV": null, "lower_mark_eV": null, "upper_mark_eV": -1.9}, "Mn 3d": {"electrons_per_atom": 5.4, "centre_eV": -2.61, "lower_mark_eV": -3.9, "upper_mark_eV": -0.7}, "Se 4p": {"electrons_per_atom": 4.8, "centre_eV": -2.27, "lower_mark_eV": -4.2, "upper_mark_eV": -0.6}}, "shares_within_0.3_eV_of_the_valence_band_top_percent": {"Se 4p": 67, "Mn 3d": 26, "Bi 6s": 2, "Bi 6p": 2, "the rest": 3}, "shares_within_0.3_eV_of_the_conduction_band_bottom_percent": {"Bi 6p": 50, "Se 4p": 17, "Mn 3d": 15, "the rest": 18}, "shares_of_the_highest_filled_state_percent": {"Se 4p": 74, "Mn 3d": 20, "Bi 6s": 3, "the rest": 3}, "shares_of_the_lowest_empty_state_percent": {"Bi 6p": 54, "Mn 3d": 15, "Se 4p": 13, "the rest": 17}}, "ground_state": {"method": "r²SCAN+rVV10", "program": "our DFT code", "energy_above_hull_meV_per_atom": 60, "magnetic_order": "antiferromagnetic"}, "notes_on_the_results": {"notes": ["Part of Bi 6p lies far down, among the s bands, which pull its lower mark down to −10.7 eV, and can pull its centre too, which comes out at −3.94 eV, so neither is given as a value.", "The remaining notes are on the crystal's structure and ground state.", "The ground state's band edges weren't searched for again with spin–orbit coupling, so its gap with that may be too wide."]}, "run_times": {"this_property": ["Our DFT code, r²SCAN+rVV10 single point with density of states (24 atoms, 54 k-points, 336-point k-mesh for the density of states, spin-polarised): 4.8 min on 16 vCPUs (Intel Xeon)."]}}